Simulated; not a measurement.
{"material": "amorphous Zn₇₄Sn₁₄Mg₁₂ oxide", "family": "amorphous oxide semiconductors", "design": {"base": "Zn", "second": "Mg", "second_percent": 12, "third": "Sn", "third_percent": 14, "fourth": null, "fourth_percent": 0}, "nominal_atomic_percent": {"Mg": 5.61, "O": 53.27, "Sn": 6.54, "Zn": 34.58}, "method": "One cell of this glass, which learned potentials quenched from the melt and DFT then relaxed. One cell's values scatter about the glass's. Springs kept the hot anions from pairing. So fast a quench leaves more disorder than a real glass has, and the composition may really crystallise or unmix. VASP then calculated the cells in r²SCAN+rVV10 at one k-point, without spin. A cell counts as relaxed if no force is over 0.15 eV/Å. A learned potential proposes how the ions follow a strain or a field, and directions in which it slides are pinned. That can leave one cell's modulus a fifth too high. The moduli are Voigt's averages, an upper bound. Neighbours are counted within 1.32 times the cation's usual distance to its three nearest anions, and their means are over the cations. The mean bond length averages each kind of bond's median. The formation energy is from the elements' crystals and molecules, whose runs had their own cutoff and k-meshes, with no correction. The electrons' responses are plain r²SCAN's. ε∞ is from our DFT code, by perturbation theory on a 3×3×3 mesh, with the cells as VASP had relaxed them. The ions' part of κ is VASP's, with Born charges from a finite field at one k-point. The spectrum is VASP's, of independent electrons on a 3×3×3 mesh, with the empty bands raised by HSE06's shift. Tauc's line is fitted where α is 30,000 to 200,000 per cm, and no gap is given where it ends well below the cells' lowest transitions. The index is at 633 nm, from our DFT code's ε∞, with that spectrum's dispersion.", "check_against_measurements": {"summary": "Against measurements on dense films and bulk glasses of oxides and oxynitrides, this method's mean error, and its root-mean-square error in a change, were: density 1% low and 5% (45 cases); Young's modulus 18% low and 21% (29 cases); index 1% high and 3% (34 cases); dielectric constant κ 3% low and 37% (76 cases); Tauc gap 13% low and 23% (31 cases, and 1 with no value). Over amorphous materials of all sorts, they were 1% high and 2% for 50 bond lengths, and 1% high and 13% for 53 coordination numbers. No formation energy or thermal conductivity was compared. Those cases had ε∞ from VASP's finite field at one k-point, so the index and κ with our DFT code's ε∞ haven't been compared with measurements.", "properties": {"density": {"bar": "met", "least_change_taken_as_resolved": "12%"}, "Young's modulus": {"bar": "missed, with an error in a change of 21% (23% among films), against a bar of 11% and 64% for predicting no change", "least_change_taken_as_resolved": "26%"}, "refractive index": {"bar": "missed, with an error in a change of 4.1% among films, against a bar of 3.5% and 19% for predicting no change", "least_change_taken_as_resolved": "7%"}, "dielectric constant κ": {"bar": "missed, with an error in a change of 37% (45% among films), against a bar of 15% and 90% for predicting no change", "least_change_taken_as_resolved": "57%"}, "mean bond length": {"bar": "missed, with an error in a change of 2.7% among films, against a bar of 2% and 22% for predicting no change", "least_change_taken_as_resolved": "4%"}, "mean coordination number": {"bar": "missed, with an error in a change of 13% (15% among films), against a bar of 10% and 69% for predicting no change", "least_change_taken_as_resolved": "17%"}}}, "atoms_in_the_cell": {"Mg": 5, "O": 53, "Sn": 7, "Zn": 34}, "density_g_per_cm3": 5.701, "youngs_modulus_gpa": 110.622, "mean_coordination": 4.543, "mean_bond_length_angstrom": 2.003, "formation_energy_ev_per_atom": -1.743, "static_dielectric_constant": 13.452, "refractive_index": 2.09, "bulk_modulus_gpa": 111.463, "shear_modulus_gpa": 41.444, "electronic_dielectric_constant": 4.147, "hse06_gap_between_levels_at_gamma_ev": 2.558, "failures": [], "structure_from_the_learned_potential": {"cubic_cell_side_angstrom": 10.564, "positions_angstrom": {"Mg": [[2.04, 4.553, 5.268], [0.637, 7.035, 5.871], [4.912, 3.942, 2.665], [1.212, 1.845, 9.611], [0.972, 1.769, 6.431]], "O": [[0.631, 4.723, 10.098], [9.339, 10.346, 1.976], [2.071, 0.064, 9.28], [7.205, 1.529, 0.0], [2.385, 6.131, 1.187], [3.493, 5.308, 9.085], [6.755, 10.422, 2.77], [8.509, 2.499, 4.834], [7.821, 1.319, 7.894], [5.743, 1.753, 5.615], [0.794, 0.589, 4.124], [9.067, 6.906, 10.214], [6.481, 4.84, 5.7], [1.145, 5.967, 4.31], [4.177, 7.312, 6.501], [4.019, 8.047, 9.421], [1.19, 7.527, 9.361], [3.767, 4.071, 6.133], [1.519, 5.639, 7.082], [8.952, 5.43, 4.845], [0.673, 3.192, 5.19], [5.991, 6.268, 0.037], [7.691, 7.729, 2.035], [4.735, 8.069, 2.01], [4.513, 0.366, 0.592], [4.483, 3.743, 0.719], [9.484, 7.475, 6.767], [10.428, 0.204, 6.925], [6.089, 3.448, 8.521], [6.726, 5.144, 2.612], [5.249, 10.109, 7.888], [3.719, 2.159, 3.178], [9.798, 9.52, 9.622], [0.267, 8.227, 1.392], [4.171, 5.596, 3.616], [6.914, 9.215, 10.216], [1.826, 8.36, 6.76], [1.418, 2.873, 7.996], [1.971, 10.218, 1.643], [7.629, 9.861, 5.626], [9.805, 2.155, 9.631], [9.784, 5.561, 1.834], [2.652, 0.808, 6.344], [6.905, 7.383, 7.623], [8.96, 4.325, 7.651], [4.18, 10.113, 4.4], [6.665, 7.528, 4.835], [2.116, 8.42, 3.716], [9.829, 8.427, 4.185], [9.356, 2.671, 2.242], [6.412, 2.466, 2.583], [8.142, 4.179, 0.083], [1.693, 2.63, 0.727]], "Sn": [[7.977, 1.285, 1.904], [2.78, 7.025, 8.089], [8.024, 3.042, 9.034], [7.764, 6.355, 6.164], [7.82, 5.918, 1.042], [0.478, 9.542, 2.943], [0.43, 6.487, 0.431]], "Zn": [[5.43, 2.091, 0.636], [7.553, 3.945, 3.891], [9.519, 3.831, 5.865], [5.839, 6.841, 3.15], [6.108, 7.71, 9.289], [1.084, 9.403, 10.464], [8.735, 8.858, 0.666], [9.475, 0.492, 8.602], [3.237, 8.646, 5.352], [5.59, 3.379, 6.641], [2.882, 1.408, 1.55], [3.947, 10.044, 9.487], [10.131, 3.493, 0.699], [7.606, 1.19, 5.914], [10.309, 2.178, 3.789], [0.262, 4.523, 8.226], [2.703, 1.032, 4.371], [4.508, 0.629, 6.51], [9.648, 7.851, 8.624], [3.485, 9.386, 2.628], [1.636, 10.083, 7.495], [4.712, 5.747, 5.499], [6.726, 0.172, 9.064], [6.118, 8.785, 6.461], [2.53, 6.551, 3.111], [5.426, 1.107, 3.736], [5.904, 9.461, 1.275], [2.925, 3.976, 7.82], [9.473, 9.378, 5.968], [4.06, 6.975, 0.534], [2.59, 4.296, 0.329], [5.316, 4.682, 9.743], [9.973, 6.437, 3.512], [7.755, 8.916, 3.736]]}}, "structure_relaxed_by_dft": {"cubic_cell_side_angstrom": 10.543, "positions_angstrom": {"Mg": [[2.058, 4.52, 5.235], [0.695, 6.987, 5.94], [4.917, 3.926, 2.7], [1.189, 1.857, 9.647], [0.992, 1.794, 6.453]], "O": [[0.644, 4.713, 10.078], [9.413, 10.434, 1.842], [2.06, 0.106, 9.258], [7.174, 1.54, 10.533], [2.35, 6.115, 1.22], [3.515, 5.312, 9.088], [6.801, 10.398, 2.781], [8.522, 2.43, 4.799], [7.811, 1.325, 7.872], [5.74, 1.733, 5.613], [0.839, 0.585, 4.049], [9.027, 6.87, 10.15], [6.412, 4.914, 5.918], [1.137, 5.964, 4.346], [4.256, 7.358, 6.55], [4.045, 8.051, 9.444], [1.327, 7.535, 9.415], [3.755, 4.022, 6.127], [1.575, 5.612, 7.098], [8.861, 5.341, 4.732], [0.675, 3.183, 5.183], [5.972, 6.265, 0.012], [7.646, 7.777, 1.991], [4.73, 8.015, 2.023], [4.525, 0.341, 0.656], [4.447, 3.741, 0.754], [9.482, 7.41, 6.66], [10.417, 0.224, 6.864], [6.042, 3.37, 8.557], [6.709, 5.145, 2.574], [5.226, 10.081, 7.905], [3.736, 2.155, 3.186], [9.733, 9.433, 9.467], [0.197, 8.242, 1.328], [4.143, 5.56, 3.671], [6.936, 9.195, 10.173], [1.867, 8.337, 6.756], [1.412, 2.866, 8.025], [1.995, 10.161, 1.578], [7.626, 9.815, 5.65], [9.771, 2.141, 9.646], [9.753, 5.592, 1.817], [2.649, 0.808, 6.341], [7.105, 7.477, 7.691], [8.945, 4.31, 7.626], [4.211, 10.081, 4.389], [6.647, 7.509, 4.837], [2.124, 8.416, 3.698], [9.782, 8.46, 4.1], [9.255, 2.772, 2.299], [6.42, 2.464, 2.566], [8.128, 4.183, 0.092], [1.635, 2.625, 0.807]], "Sn": [[7.97, 1.282, 1.857], [2.817, 7.025, 8.112], [7.999, 3.037, 9.026], [7.767, 6.331, 6.113], [7.785, 5.949, 1.011], [0.506, 9.53, 2.873], [0.413, 6.499, 0.373]], "Zn": [[5.397, 2.084, 0.656], [7.791, 3.851, 3.562], [9.461, 3.798, 5.827], [5.79, 6.789, 3.193], [6.022, 7.723, 9.245], [1.061, 9.344, 10.34], [8.767, 8.877, 0.634], [9.468, 0.503, 8.555], [3.246, 8.643, 5.343], [5.586, 3.343, 6.65], [2.862, 1.394, 1.584], [3.924, 10.043, 9.535], [10.103, 3.525, 0.73], [7.603, 1.171, 5.9], [10.306, 2.139, 3.78], [0.257, 4.523, 8.207], [2.731, 1.028, 4.389], [4.504, 0.634, 6.529], [9.014, 7.883, 8.504], [3.515, 9.382, 2.598], [1.615, 10.05, 7.485], [4.68, 5.734, 5.566], [6.711, 0.188, 9.046], [6.097, 8.769, 6.468], [2.52, 6.546, 3.124], [5.456, 1.094, 3.738], [5.997, 9.327, 1.312], [2.916, 3.978, 7.825], [9.499, 9.356, 5.912], [4.029, 6.928, 0.551], [2.56, 4.284, 0.392], [5.3, 4.657, 9.741], [9.964, 6.436, 3.524], [7.74, 8.885, 3.752]]}}, "run_times": ["r²SCAN response to a field in our DFT code, 4 runs (98 to 101 atoms): 25 to 33 s each on one H100."]}